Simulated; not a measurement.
{"formula": "BaMg5Sb4", "space_group": "P-3m1", "property": "Mössbauer parameters", "of": {"nucleus": "121Sb"}, "method": {"name": "r²SCAN+rVV10", "program": "dft", "known_error": "In our tests its isomer shifts missed 16 measured ones by 0.5 mm/s on average, and its quadrupole couplings missed 83 measured ones of various elements, three of them Sb's, by 10% in the median."}, "notes": ["The parameters are for atoms at rest. Velocities are for the γ ray of 37.13 keV. The coupling is eQVzz, for the ground level's tabulated quadrupole moment Q of −543 mb (Stone, IAEA, INDC(NDS)-0833, 2021). A site's number counts its element's sites in the structure's order.", "The isomer shift is against InSb, from the density at the nucleus by a straight line that is fitted to the measured shifts of 16 sites. In our tests that line put InSb itself at +0.47 mm/s, and not at zero. How well it ranks similar crystals hasn't been tested.", "Spin–orbit coupling is left out, which can move the gradients at and beside Sb. In our tests it moved some heavy elements' by next to nothing, and Bi's in Bi₂Se₃ by over half.", "The remaining notes are on the crystal's structure and ground state.", "Without spin–orbit coupling, a narrow gap in r²SCAN+rVV10 of a compound of Sb, Te, Hg or Tl can be too wide as well as too narrow.", "With spin–orbit coupling a gap in r²SCAN+rVV10 is usually too narrow, so it needn't be nearer the real one than the gap without."], "structure": {"cell": {"a": 4.663, "c": 15.392}, "sites": [["Ba", "1a", 0, 0, 0], ["Mg", "1b", 0, 0, 0.5], ["Mg", "2d", "1/3", "2/3", 0.2043], ["Mg", "2d", "1/3", "2/3", 0.6674], ["Sb", "2d", "1/3", "2/3", 0.3939], ["Sb", "2d", "1/3", "2/3", 0.8554]], "relaxed_in": "r²SCAN+rVV10", "starting_structure": "a calculated one, made by putting other elements into a structure from the Materials Project or the Crystallography Open Database and relaxing it with the learned potential PET-OMat"}, "values": {"sites": {"Sb1": {"isomer_shift_mm_per_s": 1.24, "quadrupole_coupling_mm_per_s": 0.12, "Vzz_1e21_V_per_m2": -0.27, "asymmetry": 0, "Vzz_axis": "along c (towards a neighbouring Mg)"}, "Sb2": {"isomer_shift_mm_per_s": 1.44, "quadrupole_coupling_mm_per_s": -0.8, "Vzz_1e21_V_per_m2": 1.82, "asymmetry": 0, "Vzz_axis": "along c (towards a neighbouring Mg)"}}, "mean_isomer_shift_mm_per_s": 1.34}, "ground_state": {"method": "r²SCAN+rVV10", "program": "dft", "energy_above_hull_meV_per_atom": 12, "magnetic_order": "none"}, "notes_on_the_results": {"notes": ["By Löwdin's projections, Sb1's valence shell holds 1.81 s and 4.94 p electrons, of which the p orbital along the axis of Vzz holds 1.63 electrons, and the two across it 1.65 each on average; Sb2's valence shell holds 1.66 s and 4.64 p electrons, of which the p orbital along the axis of Vzz holds 1.53 electrons, and the two across it 1.55 each on average. These counts move charge from anions to cations, so they compare only between sites with like neighbours, and to about 0.03 electron. In our tests an imbalance of under 0.2 electron followed the gradient poorly. In a few test crystals an s electron was worth about −19 mm/s of shift, and a p electron +1."]}, "run_times": {"this_property": ["r²SCAN+rVV10 single point with electric field gradients (10 atoms, 192 k-points): 14 s on 4 vCPUs (AMD EPYC).", "r²SCAN+rVV10 single point (10 atoms, 192 k-points): 21 s on 4 vCPUs (AMD EPYC).", "Together these used 2.3 vCPU-minutes."]}}